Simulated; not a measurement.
{"formula": "La4PSeS2", "space_group": "P2/m", "property": "relaxed structure and formation energy", "method": {"name": "r²SCAN+rVV10", "program": "dft"}, "notes": ["A learned potential took the relaxation's first steps, and DFT finished it. No distortion of lower symmetry was looked for, except any that an order of spins or orbitals brings, so the crystal may be unstable against one.", "The hull is built from a list of measured and predicted phases of these elements, in the same method. Most of those were relaxed by a learned potential and then loosely by DFT, which in a few left the potential's cell as it was.", "The states at the Fermi level are averaged over about 0.1 eV.", "A label such as La1 counts that element's sites, in the structure's order.", "The formation energy is relative to double hcp La, black P (measured enthalpies usually start from red P or else from white P, which lies higher), trigonal Se and orthorhombic S₈.", "Our list of phases has no other structure of this formula, so none was compared."], "structure": {"cell": {"a": 7.286, "b": 4.211, "c": 7.334, "beta": 109.36}, "sites": [["La", "2m", 0.2573, 0, 0.7622], ["La", "2n", 0.2503, 0.5, 0.2413], ["P", "1a", 0, 0, 0], ["Se", "1f", 0, 0.5, 0.5], ["S", "1e", 0.5, 0.5, 0], ["S", "1g", 0.5, 0, 0.5]], "relaxed_in": "r²SCAN+rVV10", "before_relaxation": {"source": "a calculated one from the Alexandria database", "space_group": "P2/m", "cell": {"a": 7.294, "b": 4.216, "c": 7.363, "beta": 109.25}, "sites": [["La", "2m", 0.2573, 0, 0.7631], ["La", "2n", 0.25, 0.5, 0.2406], ["P", "1a", 0, 0, 0], ["Se", "1f", 0, 0.5, 0.5], ["S", "1e", 0.5, 0.5, 0], ["S", "1g", 0.5, 0, 0.5]]}}, "values": {"formation_energy_eV_per_atom": -2.291, "energy_above_hull_meV_per_atom": 8, "cohesive_energy_eV_per_atom": 5.96, "band_gap_eV": 0.0, "states_at_fermi_level_per_eV_per_atom": 0.45, "unenhanced_sommerfeld_coefficient_mJ_per_K2_per_mol_of_atoms": 1.06, "density_g_per_cm3": 5.71, "volume_Å3_per_atom": 26.54, "magnetic_order": "none", "dimensions_of_bonding": 3, "is_polar": false, "nearest_neighbours_Å": {"La–S": 2.93, "La–P": 2.95, "La–Se": 3.04}, "neighbours": {"La1": "3 S (2 at 2.93 and 1 at 3.01 Å), 1 P at 2.95 Å and 2 Se at 3.04 Å [LaS₃PSe₂ octahedron]", "La2": "3 S (1 at 2.93 and 2 at 3.01 Å), 2 P at 2.96 Å and 1 Se at 3.04 Å [LaS₃P₂Se octahedron]", "P": "6 La (2 at 2.95 and 4 at 2.96 Å)", "Se": "6 La at 3.04 Å", "S1": "6 La at 2.93 Å", "S2": "6 La at 3.01 Å"}, "lowest_mixture_of_other_formulas": [{"formula": "La6PS5", "space_group": "C2/m", "share_of_atoms": 0.562, "formation_energy_eV_per_atom": -2.383, "structure_is_from": "Alexandria"}, {"formula": "La8P3Se4S", "space_group": "R-3m", "share_of_atoms": 0.25, "formation_energy_eV_per_atom": -2.194, "structure_is_from": "Alexandria"}, {"formula": "La3PSe2", "space_group": "C2/m", "share_of_atoms": 0.188, "formation_energy_eV_per_atom": -2.187, "structure_is_by_analogy": true}], "energy_above_that_mixture_meV_per_atom": 8}, "notes_on_the_results": {"notes": ["Through its 1 P, 2 Se and 3 S, La1 shares edges with 12 La, and corners with 6 La (La–S/P/Se–La 180°). Through its 2 P, 1 Se and 3 S, La2 shares edges with 12 La, and corners with 6 La (La–S/P/Se–La 180°).", "No lower state came from starting with parallel or opposed spins."], "on_the_method": {"known_error": "On compounds with a large volume per atom in our tests, it missed measured formation enthalpies by 0.06 eV per atom and volumes by 1.7% on average. Its competing phases and elements may have used any of our builds. Put on one zero, their energies agreed within 0.13 meV per atom in nine of ten, but about one magnetic run in fifty ended in another state."}}, "run_times": {"relaxation_and_ground_state": ["The learned potential PET-MAD, first guess at the structure, which DFT may not use (8 atoms): 13 s on 4 vCPUs (AMD EPYC).", "r²SCAN+rVV10 single point, 3 runs (8 atoms): from 14 s (144 k-points, light settings) to 16 s (48 k-points, spin-polarised) on 4 vCPUs (AMD EPYC), summing to 45 s.", "r²SCAN+rVV10 single point, 9 runs: from 8 s (8 atoms, 144 k-points, spin-polarised, light settings) to 16 s (16 atoms, 100 k-points, spin-polarised, light settings) on 16 vCPUs (AMD EPYC), summing to 1.7 min.", "r²SCAN+rVV10 relaxation (8 atoms, 200 k-points, 5 steps): 15 s on 16 vCPUs (AMD EPYC).", "r²SCAN+rVV10 single point with band energies (8 atoms, 240 k-points, bands at 299 k-points): 16 s on 16 vCPUs (AMD EPYC).", "Together these used 40 vCPU-minutes."]}}